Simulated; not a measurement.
{"material": "amorphous Al₇₉B₂₁ oxide", "family": "silicate glasses and oxynitrides", "design": {"base": "Al", "second": "B", "second_percent": 21, "third": null, "third_percent": 0, "fourth": null, "fourth_percent": 0, "nitrogen": 0}, "nominal_atomic_percent": {"Al": 31.6, "B": 8.4, "O": 60.0}, "method": "One cell of this glass, which learned potentials quenched from the melt and DFT then relaxed. One cell's values scatter about the glass's. Springs kept the hot anions from pairing. So fast a quench leaves more disorder than a real glass has, and the composition may really crystallise or unmix. VASP then calculated the cells in r²SCAN+rVV10 at one k-point, without spin. A learned potential proposes how the ions follow a strain or a field, and directions in which it slides are pinned. That can leave one cell's modulus a fifth too high. The moduli are Voigt's averages, an upper bound. Neighbours are counted within 1.32 times the cation's usual distance to its three nearest anions, and their means are over the cations. The mean bond length averages each kind of bond's median. The formation energy is from the elements' crystals and molecules, with no correction. The electrons' responses are plain r²SCAN's. The spectrum is of independent electrons on a finer mesh, with the empty bands raised by HSE06's shift. Tauc's line is fitted where α is 30,000 to 200,000 per cm, and no gap is given where it ends well below the cells' lowest transitions. The index is at 633 nm, from ε∞ in a finite field, with that spectrum's dispersion.", "check_against_measurements": {"summary": "Against measurements on dense films and bulk glasses of oxides and oxynitrides, this method's mean error, and its root-mean-square error in a change, were: density 1% low and 5% (45 cases); Young's modulus 18% low and 21% (29 cases); index 1% high and 3% (34 cases); dielectric constant κ 3% low and 37% (76 cases); Tauc gap 13% low and 23% (31 cases, and 1 with no value). Over amorphous materials of all sorts, they were 1% high and 2% for 50 bond lengths, and 1% high and 13% for 53 coordination numbers. No formation energy or thermal conductivity was compared.", "properties": {"density": {"bar": "met", "least_change_taken_as_resolved": "12%"}, "Young's modulus": {"bar": "missed, with an error in a change of 21% (23% among films), against a bar of 11% and 64% for predicting no change", "least_change_taken_as_resolved": "26%"}, "refractive index": {"bar": "missed, with an error in a change of 4.1% among films, against a bar of 3.5% and 19% for predicting no change", "least_change_taken_as_resolved": "7%"}, "dielectric constant κ": {"bar": "missed, with an error in a change of 37% (45% among films), against a bar of 15% and 90% for predicting no change", "least_change_taken_as_resolved": "57%"}, "Tauc gap": {"bar": "missed, with an error in a change of 23%, against a bar of 9% and 39% for predicting no change", "least_change_taken_as_resolved": "26%"}, "mean bond length": {"bar": "missed, with an error in a change of 2.7% among films, against a bar of 2% and 22% for predicting no change", "least_change_taken_as_resolved": "4%"}, "mean coordination number": {"bar": "missed, with an error in a change of 13% (15% among films), against a bar of 10% and 69% for predicting no change", "least_change_taken_as_resolved": "17%"}}}, "atoms_in_the_cell": {"Al": 31, "B": 9, "O": 60}, "density_g_per_cm3": 2.85, "youngs_modulus_gpa": 117.761, "mean_coordination": 4.225, "mean_bond_length_angstrom": 1.741, "formation_energy_ev_per_atom": -3.032, "static_dielectric_constant": 6.8, "refractive_index": 1.627, "tauc_gap_ev": 5.92, "bulk_modulus_gpa": 85.469, "shear_modulus_gpa": 46.349, "electronic_dielectric_constant": 2.611, "hse06_gap_between_levels_at_gamma_ev": 5.575, "failures": [], "structure_from_the_learned_potential": {"cubic_cell_side_angstrom": 10.349, "positions_angstrom": {"Al": [[3.459, 0.718, 5.228], [1.155, 5.389, 6.007], [5.521, 0.423, 1.826], [1.912, 0.327, 2.813], [4.185, 7.177, 1.154], [7.305, 2.964, 2.236], [7.951, 2.333, 5.315], [8.474, 6.496, 9.257], [0.923, 0.231, 6.938], [0.28, 2.516, 4.975], [7.428, 0.802, 10.296], [5.704, 7.745, 8.74], [2.801, 3.248, 4.168], [9.289, 5.416, 4.618], [9.851, 1.104, 1.582], [9.085, 6.781, 1.759], [2.501, 4.743, 0.178], [4.346, 6.012, 6.302], [9.679, 8.361, 6.002], [1.92, 0.291, 10.293], [4.07, 2.909, 1.506], [6.995, 7.132, 6.045], [7.329, 8.694, 3.469], [9.769, 4.096, 0.617], [5.046, 3.281, 6.512], [3.231, 1.506, 8.205], [1.292, 6.016, 2.237], [5.724, 0.228, 6.991], [0.863, 2.799, 8.075], [6.505, 4.694, 4.237], [4.727, 8.845, 4.245]], "B": [[3.261, 7.047, 3.891], [4.758, 9.715, 9.636], [0.258, 8.404, 8.859], [5.981, 4.915, 1.527], [1.147, 8.525, 0.904], [9.716, 10.265, 4.308], [7.204, 2.034, 7.609], [9.613, 4.492, 8.188], [3.077, 4.595, 7.884]], "O": [[1.365, 4.019, 4.894], [1.254, 1.272, 1.265], [6.947, 3.137, 6.744], [8.723, 9.211, 4.433], [7.122, 7.431, 9.541], [4.501, 4.545, 7.635], [0.422, 7.53, 1.477], [2.703, 6.283, 1.081], [5.806, 3.545, 1.266], [9.223, 1.297, 4.55], [0.281, 4.444, 7.28], [4.49, 8.263, 10.071], [10.014, 7.272, 9.105], [0.25, 1.876, 6.676], [2.113, 9.308, 1.461], [6.29, 7.916, 4.665], [4.892, 1.719, 7.542], [5.359, 5.909, 0.954], [7.331, 1.917, 8.924], [4.035, 1.249, 2.026], [9.872, 5.763, 2.995], [9.979, 3.558, 9.239], [5.592, 6.955, 7.157], [9.064, 2.851, 1.679], [9.047, 0.346, 0.265], [7.375, 0.933, 6.707], [3.11, 9.906, 3.94], [8.496, 5.17, 8.135], [5.124, 4.784, 5.247], [8.228, 7.969, 6.845], [2.531, 5.307, 8.93], [3.464, 3.934, 2.761], [2.115, 6.382, 3.753], [6.894, 2.931, 3.999], [5.877, 9.627, 3.024], [0.988, 9.015, 9.923], [3.257, 3.184, 0.04], [0.319, 9.022, 7.636], [9.216, 3.674, 5.015], [2.707, 5.523, 6.654], [5.392, 9.466, 8.303], [2.566, 3.179, 7.756], [1.742, 1.742, 4.064], [6.959, 4.985, 2.539], [7.889, 7.879, 2.107], [10.28, 6.602, 5.584], [7.633, 5.748, 5.076], [1.393, 1.196, 8.814], [3.801, 7.361, 5.129], [0.989, 4.584, 1.147], [5.802, 10.285, 0.121], [3.991, 2.453, 5.234], [7.017, 1.344, 1.647], [3.571, 0.207, 9.537], [2.65, 0.48, 6.771], [4.075, 7.609, 2.889], [0.011, 0.018, 2.985], [4.977, 10.126, 5.529], [0.303, 9.818, 5.391], [8.818, 5.584, 0.468]]}}, "structure_relaxed_by_dft": {"cubic_cell_side_angstrom": 10.333, "positions_angstrom": {"Al": [[3.445, 0.722, 5.211], [1.164, 5.389, 5.987], [5.511, 0.414, 1.83], [1.923, 0.319, 2.8], [4.17, 7.168, 1.154], [7.292, 2.955, 2.233], [7.943, 2.327, 5.301], [8.454, 6.487, 9.235], [0.918, 0.238, 6.946], [0.28, 2.512, 4.958], [7.422, 0.798, 10.286], [5.694, 7.736, 8.736], [2.807, 3.251, 4.153], [9.267, 5.408, 4.615], [9.839, 1.094, 1.585], [9.059, 6.768, 1.757], [2.491, 4.735, 0.196], [4.342, 6.009, 6.303], [9.678, 8.349, 5.992], [1.911, 0.286, 10.269], [4.067, 2.89, 1.487], [6.995, 7.124, 6.05], [7.312, 8.678, 3.468], [9.747, 4.086, 0.612], [5.047, 3.285, 6.505], [3.23, 1.513, 8.19], [1.276, 6.005, 2.246], [5.729, 0.226, 6.974], [0.855, 2.805, 8.058], [6.489, 4.693, 4.227], [4.717, 8.83, 4.25]], "B": [[3.256, 7.032, 3.896], [4.75, 9.708, 9.617], [0.267, 8.376, 8.842], [5.962, 4.9, 1.501], [1.153, 8.498, 0.907], [9.711, 10.243, 4.295], [7.191, 2.047, 7.606], [9.588, 4.494, 8.16], [3.076, 4.596, 7.886]], "O": [[1.367, 4.013, 4.878], [1.257, 1.269, 1.26], [6.936, 3.148, 6.735], [8.712, 9.188, 4.421], [7.118, 7.438, 9.535], [4.505, 4.547, 7.635], [0.412, 7.515, 1.485], [2.682, 6.282, 1.09], [5.798, 3.522, 1.243], [9.212, 1.298, 4.525], [0.282, 4.451, 7.262], [4.479, 8.253, 10.058], [10.005, 7.24, 9.087], [0.24, 1.88, 6.661], [2.12, 9.288, 1.458], [6.283, 7.904, 4.673], [4.898, 1.72, 7.533], [5.327, 5.889, 0.927], [7.326, 1.914, 8.92], [4.019, 1.236, 2.022], [9.846, 5.754, 2.994], [9.959, 3.559, 9.221], [5.591, 6.943, 7.157], [9.047, 2.841, 1.674], [9.044, 0.333, 0.26], [7.366, 0.946, 6.687], [3.104, 9.877, 3.936], [8.46, 5.163, 8.109], [5.107, 4.788, 5.235], [8.225, 7.97, 6.845], [2.526, 5.305, 8.935], [3.476, 3.926, 2.742], [2.107, 6.363, 3.761], [6.875, 2.928, 3.994], [5.863, 9.607, 3.029], [0.999, 8.986, 9.903], [3.238, 3.17, 0.032], [0.324, 9.0, 7.622], [9.201, 3.669, 5.005], [2.703, 5.532, 6.656], [5.393, 9.452, 8.287], [2.561, 3.177, 7.739], [1.757, 1.736, 4.059], [6.936, 4.974, 2.525], [7.862, 7.865, 2.103], [10.264, 6.593, 5.573], [7.617, 5.743, 5.071], [1.382, 1.192, 8.787], [3.794, 7.361, 5.135], [0.981, 4.565, 1.161], [5.788, 10.283, 0.121], [3.99, 2.455, 5.225], [7.012, 1.326, 1.662], [3.558, 0.212, 9.514], [2.646, 0.488, 6.758], [4.073, 7.59, 2.891], [0.03, 0.007, 2.976], [4.964, 10.117, 5.521], [0.308, 9.811, 5.39], [8.798, 5.573, 0.461]]}}, "run_times": ["melt and quench on the learned potential PET-MAD-S 1.6, 6 runs (100 atoms): 6,317 to 7,659 s each on 4 vCPUs (AMD EPYC).", "r²SCAN+rVV10 relaxation in VASP, 6 runs (100 atoms): 171 to 390 s each on 16 vCPUs (AMD EPYC, Intel Xeon).", "r²SCAN response to a field in VASP, 4 runs (100 atoms): 382 to 1,039 s each on 16 vCPUs (AMD EPYC, Intel Xeon).", "r²SCAN+rVV10 force constants in VASP, 4 runs (100 atoms): 320 to 530 s each on 16 vCPUs (AMD EPYC, Intel Xeon).", "r²SCAN+rVV10 elastic constants in VASP, 6 runs (100 atoms): 412 to 777 s each on 16 vCPUs (AMD EPYC, Intel Xeon).", "HSE06 levels in VASP, 4 runs (100 atoms): 84 to 112 s each on 16 vCPUs (AMD EPYC, Intel Xeon).", "r²SCAN optical spectrum in VASP, 4 runs (100 atoms): 263 to 402 s each on 16 vCPUs (AMD EPYC, Intel Xeon)."]}